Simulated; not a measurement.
{"film": "amorphous InGaZnO₄", "defect": "an oxygen vacancy", "method": "Plane-wave PAW DFT in VASP 6.6.1, with the potentials In_d, Ga_d_GW, Zn, O and H, at 450 eV, in a periodic amorphous cell of about 72 metal atoms, made self-consistent at the one k-point (¼, ¼, ¼). Each run begins with a rough one in PBEsol, which in a charged cell gives a BRMIX warning, as it starts from neutral atoms. Every run is a single point at a structure that r²SCAN relaxed in our DFT code, in a cell that a learned potential had quenched. A defect's structure is a minimum from a search about one site. It needn't be the lowest there, nor its charge the stable one. The cell has one defect for about 100 O, and a uniform background cancels any charge. Its O are matched to the perfect film's by the least movement, which also names any vacant site, and a distance from the defect is from the nearest of that site and its H. r²SCAN and LAK are meta-GGAs, and HSE06 is a screened hybrid. A shift is a core electron's binding energy, as XPS sees it, less its element's mean in the perfect cell. An initial-state shift has no hole, and is that of the depth of r²SCAN's 1s level, for the metals too. A shift with the hole comes from the cost in total energy of taking an electron from one atom's O 1s, In 3d, Ga 2p or Zn 2p shell and out of the cell, while the valence electrons relax, without spin, and the atoms and the other core electrons are held. That cost less the 1s level's depth is set against its mean over eight O, or two atoms of that metal, drawn at random from the perfect cell, and the difference is added to the initial-state shift. A defect's cell is aligned with the perfect one on the levels of the half of the atoms that lie furthest from the defect. The atoms described are any hydroxyl's O, the nearest metal to any H on metal and, where electrons are trapped, the nearby metal or pair of metals whose spheres gain most s electrons in r²SCAN. Beside an H, those must also match the metals that hold the electrons in our DFT code. If that leaves no O or no metal, the most changed one is added, which is that within 4 Å whose 1s level the defect moves most, up or down. In, Ga and Zn count as bonded to O within 2.65, 2.35 and 2.5 Å, and to H within 2.45, 2.2 and 2.25, and H to O within 1.3.", "film's_making": "The film is modelled by 8 cubic, periodic and stoichiometric cells of 168 atoms, with no surface and no hydrogen of their own. A learned potential cooled each from a melt, at 10 K/ps from 1,900 to 700 K, at no pressure. r²SCAN relaxed the cells to zero pressure, though a cube keeps a shear stress of about 1 GPa, and aged them: it put a vacancy (neutral, and +2) or a proton at each O, or a hydride beside each metal atom, relaxed, undid that and relaxed again, and kept any form that was over 0.04 eV lower with no O–O or metal–metal bond. A wider search can still find lower ones. A sputtered or ALD film isn't made so, and its structure may differ.", "known_errors": "An initial-state shift can have the wrong sign beside a defect: in our first 450 or so defects, r²SCAN's hole added 0.4 to 1.0 eV at a hydroxyl, and took 0.3 to 1.0 eV from a metal with trapped electrons, 0.2 ± 0.1 from a hydride's metal and 0.1 ± 0.2 from an O beside a vacancy. Beside a charged defect that was alone, with no free carriers, the shifts would be roughly 0.2 eV higher for each positive charge and lower for each negative one, which can be 100% of them, and that isn't added. The few drawn atoms leave the zero of the shifts with a hole unsure by about 0.04 eV, or 8% of a shift of 0.5 eV. In five defects' cells, a cutoff of 600 eV or four k-points moved r²SCAN's shifts by at most 0.01 eV, or 2% of their mean size. Between gases, such shifts were within about 5% of those of PySCF with all electrons, though each metal had only two or three gases. No larger cell was tried, and no second code has repeated a film.", "lab_check": "Against hydroxyls' measured O 1s shifts in eight crystalline hydroxides and oxyhydroxides, r²SCAN's were 14% (0.16 eV) off on average, mostly too small, which passes our bar of 25%. LAK's and HSE06's were 12% off. In amorphous InGaZnO₄, ZnGa₂O₄ and ZnAl₂O₄, seven separations of O 1s from a metal's line, less the same in that metal's own oxide, were 92% (0.23 eV) off in r²SCAN, which misses that bar, though the sources themselves scatter by 0.1 to 0.3 eV. The shifts of metal–metal bonds in GaSe and InSe had the right sign and were 33% too small, but are too few for a test. No shift at a vacancy or a hydride was checked.", "series": "XPS shifts: oxygen vacancies in amorphous InGaZnO₄", "cell": {"name": "cell 4, site 136", "atoms_with_no_defect": "In24 Ga24 Zn24 O96", "side_Å": 12.96, "film's_density_g/cm³": 5.84}, "charge": "+2", "metals_about_the_vacant_site_in_the_perfect_film": "In3Ga", "atoms_within_4_Å_of_the_defect_or_described_below,_by_their_numbers_in_this_cell,_xyz_in_Å": "the vacant site: 0.00 0.00 0.00; In 8: 1.34 -0.79 1.46; O 137: 1.75 -0.99 -0.92; O 117: 1.03 1.27 1.53; Ga 31: 0.76 2.22 -0.04; O 105: -0.67 -1.02 2.14; In 18: -2.20 0.06 1.26; O 132: -0.54 2.19 -1.28; In 17: 0.69 -1.17 -2.73; O 138: -1.84 2.19 1.13; O 165: -3.02 0.51 -0.61; O 77: -1.20 -1.79 -2.35; O 98: 2.40 2.01 -0.96; Ga 44: -2.32 2.22 -0.75; In 21: 3.52 0.20 -0.81; O 157: 2.09 -2.76 1.14; O 123: -1.51 -3.43 0.45; O 136: 1.03 0.62 -3.66; O 163: 0.85 -3.58 -1.13; Ga 42: -1.66 -3.27 -1.36; Ga 39: 2.61 -2.92 -0.72", "about_this_form": ["The film doesn't go back once this defect is undone, so its changes include a lasting rearrangement."], "atoms": [{"line": "O 1s of atom 137", "is": "the most changed O within 4 Å", "neighbours_(and_how_many_O_each_metal_has)": "In at 2.12 Å (4 O), Ga at 2.12 Å (6 O), In at 2.13 Å (6 O), In at 2.42 Å (6 O)", "from_the_defect_Å": 2.21, "in_the_perfect_film": "Ga at 1.90 Å (6 O), In at 2.03 Å (4 O), In at 2.09 Å (6 O)", "moved_from_there_Å": 0.86, "initial-state_shift_in_r²SCAN_eV": 0.34, "of_which_the_change_from_the_perfect_film_eV": 0.91, "shift_with_the_hole_eV": {"r²SCAN": 0.05, "LAK": 0.07, "HSE06": 0.06}}, {"line": "In 3d of atom 17", "is": "the most changed metal within 4 Å", "neighbours": "O at 2.02, 2.05, 2.12 and 2.22 Å; nearest metal Zn at 3.28 Å", "from_the_defect_Å": 3.05, "in_the_perfect_film": "O at 2.03, 2.03, 2.05 and 2.11 Å; nearest metal Zn at 3.22 Å", "moved_from_there_Å": 1.05, "initial-state_shift_in_r²SCAN_eV": 0.52, "of_which_the_change_from_the_perfect_film_eV": 0.63, "shift_with_the_hole_eV": {"r²SCAN": 0.43, "LAK": 0.47, "HSE06": 0.47}}], "other_atoms_within_4_Å": {"columns": "the atom (and its neighbours), its distance from the defect in Å, its initial-state shift in r²SCAN, and the change in that from the perfect film, in eV", "rows": ["In 8 (6 O, was 5 O) 2.14 0.58 0.48", "O 117 (In2Ga, was In3Ga) 2.24 -0.04 0.52", "Ga 31 (4 O, was 6 O) 2.34 -0.17 0.10", "O 105 (In3) 2.46 0.24 0.67", "In 18 (5 O, was 6 O) 2.54 0.23 0.50", "O 132 (Ga2Zn) 2.60 -0.10 0.23", "O 138 (InGa2) 3.07 0.15 0.46", "O 165 (InGaZn) 3.12 -0.26 -0.08", "O 77 (In2Ga) 3.18 -0.07 0.09", "O 98 (In2GaZn) 3.27 0.43 0.38", "Ga 44 (4 O) 3.30 -0.05 0.12", "In 21 (6 O) 3.61 0.10 0.28", "O 157 (In2Ga2) 3.65 0.26 0.07", "O 123 (InGa2) 3.77 0.26 0.02", "O 136 (In2Zn) 3.85 -0.03 0.29", "O 163 (In2Ga) 3.85 -0.45 0.20", "Ga 42 (4 O) 3.91 -0.21 -0.04", "Ga 39 (6 O) 3.98 -0.07 0.38"]}, "initial-state_shifts_in_r²SCAN_of_the_cell's_95_O": {"mean_change_from_the_perfect_film_of_the_12_within_4_Å_eV": 0.31, "greatest_eV": {"here": 1.13, "at_the_same_sites_in_the_perfect_film": 1.13}, "number_over_+0.8_eV": {"here": 1, "at_the_same_sites_in_the_perfect_film": 1}}, "rough_addition_to_the_shifts_beside_the_defect_if_it_were_alone,_with_no_background_or_free_carriers,_as_a_point_charge_in_the_film's_calculated_static_permittivity_eV": 0.4, "mean_seconds_for_one_hole_on_16_vCPUs,_with_the_last_two_starting_from_r²SCAN's_orbitals": {"the start in PBEsol": 406, "r²SCAN": 569, "LAK": 604, "HSE06": 2962}, "run_times": ["r²SCAN ground state, with core levels and field gradients, in VASP, 2 runs (167 to 168 atoms): 878 to 1,881 s each on 16 vCPUs (AMD EPYC, Intel Xeon).", "single points with a core hole in r²SCAN, then LAK, then HSE06, in VASP, 2 runs (167 atoms): 3,832 to 5,254 s each on 16 vCPUs (AMD EPYC).", "LAK ground state, with core levels and field gradients, in VASP (167 atoms): 869 s on 16 vCPUs (AMD EPYC).", "HSE06 ground state, with core levels and field gradients, in VASP (167 atoms): 4,222 s on 16 vCPUs (AMD EPYC)."]}